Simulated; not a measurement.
{"formula": "Mg2Pd3Hg", "space_group": "Cmmm", "property": "orbital make-up of the electronic states", "method": {"name": "r²SCAN, with Löwdin's projections of the states", "program": "our DFT code", "known_error": "In our tests on 61 crystals, our DFT code and VASP agreed within 0.05 eV on a centre and 1 point on a share nine times in ten, but another choice of orbitals often changes a share by 10 to 60% of itself, and typically moves a centre by 0.1 eV, or by 0.3 for an early metal's d and 0.7 for a metal's p."}, "notes": ["Our DFT code projects the states on free atoms' orbitals, made orthogonal by Löwdin's method, and our own script averages over energy, so counts and shares are approximate.", "A shell's centre is the mean energy of the middle 80% of its filled states, over all its element's atoms, and its marks are the means around their 10% and 90% points. Its count includes its share of the bonds, so a formally empty shell has one too.", "Energies are from the Fermi level, and states are counted down to −12 eV, or −17 for Hg 5d. A shell may have gaps between its marks, so its centre is a mean and needn't be a level. Weight in a distant band can pull a mark far out, and the centre too.", "Densities of states are of both spins, and are converged to about 5%, except beside narrow peaks and in dips. Those at the Fermi level are averaged over about 0.1 eV, so beside a steep edge they take in its tail.", "These states are calculated without spin–orbit coupling, which would split Hg 5d."], "caution": "Some of these results are doubtful; see the notes after them.", "values": {"filled_shells": {"Pd 4d": {"electrons_per_atom": 9.6, "centre_eV": -3.03, "lower_mark_eV": -4.5, "upper_mark_eV": -1.9}, "Hg 5d": {"electrons_per_atom": 9.9, "centre_eV": -7.97, "lower_mark_eV": -8.2, "upper_mark_eV": -6.5}}, "states_at_the_fermi_level_per_eV_per_atom": 0.24, "mean_states_per_eV_per_atom_in_ranges_from_the_fermi_level": {"−1.5 to 0 eV": 0.29, "−0.3 to 0 eV": 0.21, "0 to 0.3 eV": 0.25, "0 to 1.5 eV": 0.31}, "shares_at_the_fermi_level_percent": {"Pd 4d": 22, "Hg 5d": 1, "the rest": 77}, "states_at_the_fermi_level_per_eV_per_atom_of_its_element": {"Pd 4d": 0.1, "Hg 5d": 0.019}}, "structure": {"cell": {"a": 4.224, "b": 12.734, "c": 3.628}, "sites": [["Mg", "4i", 0, 0.335, 0], ["Pd", "2c", 0.5, 0, 0.5], ["Pd", "4j", 0, 0.1718, 0.5], ["Hg", "2a", 0, 0, 0]], "relaxed_in": "r²SCAN", "starting_structure": "a calculated one from the Alexandria database"}, "ground_state": {"method": "r²SCAN", "program": "our DFT code", "energy_above_hull_meV_per_atom": 6, "magnetic_order": "none"}, "notes_on_the_results": {"notes": ["Within 1.5 eV of the Fermi level the density of states, per eV and atom and averaged over about 0.1 eV, is highest (0.46) at the lower end of that range. Within 1.5 eV of the Fermi level it is lowest (0.20) at −0.25 eV.", "The rest of the states lies in shells that aren't named, such as most elements' outer s, or in no orbital, as between the atoms. At the Fermi level it is so large that the named shells are a poor description. Most metals' empty p shells aren't projected on, so their neighbours' counts and shares take in part of that weight."]}, "run_times": {"this_property": ["Our DFT code, r²SCAN single point with density of states (6 atoms, 810 k-points, 4,608-point k-mesh for the density of states): 18 s on 16 vCPUs (Intel Xeon)."]}}